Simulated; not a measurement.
{"material": "amorphous SiO₂/largely crystalline HfO₂ with an oxide layer of Ti, at 3.6×10¹⁴ cations/cm²", "family": "thinner and thicker dipole layers between amorphous silica and largely crystalline hafnia", "design": {"dopant": "Ti", "codopant": null, "share": 50, "cations": 4}, "added_cations_1e14_per_cm2": {"Ti": 3.63}, "method": "Learned potentials made this structure. NEP89 quenched the two films, and PET-MAD relaxed them, and then, with every mass set to 25 u, melted the middle of the stack at 5000 K, held it at 3200 K for 4.5 ps, cooled it to 1400 K in 9 ps and then to 100 K, and relaxed it. r²SCAN at 500 eV (PAW, Γ point, dipole correction) then relaxed it for up to 12 steps, towards 0.12 eV/Å. Atoms tagged 0 stayed where the potentials put them, and those tagged 2 moved as one body. The undoped stacks' and crystalline oxides' values were calculated beforehand in the DFT code, with the same PAW files. A threshold shift is the vacuum step of a blank, which is the same stack with a layer of HfO₂, less this stack's. The blank's layer has as many cations as this one. What HSE06 adds to the blank is taken from a blank with eight. No cell was tested for whether bonds still join the silica to the hafnia.", "check_against_measurements": "At this dose the method failed its check. With La, Al and Y, mean shifts from the blank were 0.165 V off, where predicting no shift gives 0.166, though the three came out in the measured order. From the stack with no layer, which wasn't the check's zero, they were 0.05 V off. The measured values were interpolated or scaled from other doses, and the other elements and quantities are unchecked at this one. Measured with Ti alone, in other stacks: about +0.25 V for 1 nm of its oxide (Maeng et al., Applied Physics Letters 96, 082905, 2010).", "limits": "There is no silicon channel, gate metal or fixed charge, and the layer was put at the interface by hand. The potentials have no explicit long-range electrostatics. PET-MAD's energies favour large dipoles more than r²SCAN's do, so it probably exaggerates differences between layers. The slab's free faces can set its gap. The melt's height is fixed by an assumed volume for each oxide, which the added thickness mostly repeats.", "note": "This is one small glass. Its step scatters from glass to glass by 0.6 to 1.2 V, depending on the layer, so only the mean of many is a prediction. A state's shares are as the DFT code divides it among the atoms, and another division would give other shares.", "zero_of_the_shifts": "The blank only adds HfO₂ to HfO₂, which should shift nothing, yet its vacuum step lies 0.21 ± 0.05 V from that of the stack with no layer, for an unknown cause. So the zero of these shifts is unsure by about that much, and those from the blank were mostly more negative than the measured ones. This layer's mean shift is negative from the blank and positive from the stack with no layer, so the calculation doesn't show which way it moves a threshold.", "threshold_shift_of_all_cells_V": {"mean": -0.083, "standard_error": 0.065, "cells": 126, "mean_from_the_stack_with_no_layer": 0.122}, "r2SCAN": {"vacuum_step_hafnia_less_silica_eV": -1.489, "slab_gap_eV": 3.267, "highest_filled_state_shares": {"O": 0.95, "Si": 0.0, "Hf": 0.05, "Ti": 0.0}, "lowest_empty_state_shares": {"O": 0.2, "Si": 0.0, "Hf": 0.03, "Ti": 0.76}, "threshold_shift_V": -0.043, "largest_force_left_eV_per_angstrom": 0.091, "dopants": {"Ti": {"effective_coordination_number": 4.23, "oxygen_bond_angstrom": 1.868, "share_of_its_oxygens_on_Si": 0.31, "share_of_its_oxygens_on_Hf": 0.62}}, "Si_O_Si_bridges": 43, "oxygens_on_one_Si": 10, "O_O_bonds": 0}, "structure_from_the_learned_potentials": {"cell_angstrom": [10.5, 10.5, 28.0], "elements": "O O O O O O Si O Si Si Si O O O O O Si Si Si O O O O O O Si Si Si O O O Si O O O O Si O O O O Si O O O O Si Si O O Si Si O O Si O O O O O Si Si Si Si O O O Si O O O Si O O Hf O O Hf Hf Hf O O O Hf O O O O Hf O O O Hf O O Hf O O O O Hf O Hf O O Hf O O O O O O Hf Hf Hf O Hf Hf O O O Hf Hf O Hf O O O Hf O Hf O O O O O O O O Hf Hf O O Hf O O Ti O O O Ti O Ti O O Ti", "tags": "010001100100101110101101100111011110100001101111011100001100000110101010222211121121122122122121222111221222211122111111122211121211212121222211111111111111", "positions_angstrom": [[2.609, 7.785, 8.395], [8.215, 6.297, 12.419], [5.663, 5.964, 8.612], [4.306, 8.141, 6.447], [8.296, 1.01, 6.283], [7.271, 5.058, 14.602], [9.435, 2.58, 11.911], [8.242, 5.737, 7.607], [5.286, 4.387, 8.546], [1.818, 6.058, 11.066], [10.488, 8.053, 6.561], [6.395, 3.799, 7.536], [3.315, 6.707, 10.94], [2.153, 3.563, 5.827], [5.218, 3.934, 10.089], [9.946, 10.459, 10.679], [1.577, 6.048, 14.276], [8.825, 5.439, 6.12], [1.274, 8.193, 9.187], [3.838, 4.085, 7.884], [9.741, 3.26, 10.419], [1.428, 10.462, 13.844], [0.274, 1.742, 6.116], [6.004, 7.62, 11.546], [4.881, 0.942, 10.385], [6.728, 1.001, 6.614], [0.624, 3.317, 6.361], [4.38, 1.208, 11.882], [7.825, 6.993, 9.866], [0.32, 1.89, 12.38], [6.477, 1.127, 8.241], [5.837, 0.185, 9.364], [1.602, 5.903, 12.672], [7.159, 10.172, 10.144], [4.624, 2.739, 12.284], [6.797, 8.0, 7.631], [0.643, 3.428, 9.545], [1.538, 8.068, 6.043], [9.853, 0.628, 8.311], [2.889, 5.972, 6.371], [6.051, 10.086, 6.19], [1.69, 1.322, 12.981], [1.479, 9.786, 9.382], [4.785, 4.361, 5.467], [8.3, 1.355, 11.885], [1.501, 4.646, 10.28], [5.351, 4.037, 11.707], [0.421, 0.492, 9.519], [9.567, 6.902, 5.823], [1.239, 1.898, 9.656], [8.409, 10.36, 11.16], [7.88, 4.846, 13.118], [9.976, 4.324, 5.791], [4.895, 9.647, 8.511], [7.15, 6.618, 8.424], [6.222, 2.207, 5.63], [2.801, 0.86, 11.89], [0.932, 7.292, 10.494], [7.487, 4.775, 5.358], [0.604, 3.731, 7.915], [3.409, 4.463, 6.35], [5.507, 8.925, 7.193], [6.265, 3.812, 5.916], [7.644, 7.454, 11.427], [4.003, 10.206, 15.636], [0.049, 7.833, 8.212], [6.745, 8.535, 13.948], [2.859, 7.511, 6.811], [8.994, 7.122, 15.468], [9.984, 9.557, 6.212], [5.21, 0.312, 12.956], [9.77, 0.587, 6.704], [8.816, 3.508, 20.628], [1.823, 8.759, 20.635], [7.066, 10.173, 21.114], [3.566, 1.113, 22.642], [4.754, 5.31, 12.543], [3.383, 0.913, 17.421], [1.889, 3.442, 18.579], [5.318, 2.26, 22.216], [0.3, 7.424, 18.066], [6.99, 4.683, 18.814], [3.571, 8.804, 22.594], [10.499, 0.582, 17.023], [1.694, 9.797, 16.738], [1.819, 6.037, 20.826], [7.069, 6.364, 22.638], [3.106, 7.272, 17.434], [7.068, 4.923, 21.112], [1.818, 3.509, 20.631], [8.805, 4.471, 16.804], [5.321, 3.506, 20.629], [3.567, 10.172, 21.117], [7.288, 9.791, 18.909], [8.818, 8.757, 20.632], [1.558, 3.401, 15.325], [0.069, 6.363, 22.64], [5.316, 0.786, 20.828], [7.068, 1.114, 22.638], [2.362, 2.534, 13.802], [10.114, 6.021, 16.75], [0.378, 5.1, 14.869], [8.817, 2.26, 22.213], [3.569, 3.555, 22.588], [3.531, 4.777, 18.845], [1.82, 7.508, 22.218], [1.818, 0.787, 20.827], [0.067, 1.115, 22.64], [3.57, 6.362, 22.638], [6.959, 2.197, 18.881], [10.485, 4.306, 18.997], [3.955, 8.321, 13.688], [0.068, 10.174, 21.116], [3.568, 4.923, 21.112], [8.947, 8.5, 18.57], [1.533, 4.936, 17.121], [5.257, 3.302, 18.498], [2.439, 9.169, 14.846], [8.396, 6.734, 17.901], [2.923, 2.88, 16.675], [5.294, 1.576, 17.204], [5.319, 7.509, 22.214], [1.818, 2.26, 22.216], [0.067, 8.805, 22.591], [7.045, 5.648, 16.544], [3.376, 9.99, 18.865], [8.885, 1.692, 17.501], [8.818, 0.784, 20.826], [1.907, 8.62, 18.484], [5.316, 8.757, 20.629], [7.123, 0.648, 17.507], [6.448, 7.54, 16.346], [5.319, 6.035, 20.823], [1.27, 1.578, 18.162], [7.066, 8.806, 22.588], [8.914, 9.596, 16.8], [7.068, 3.557, 22.59], [0.332, 1.926, 15.628], [0.065, 3.556, 22.587], [0.068, 4.924, 21.113], [8.819, 7.509, 22.217], [8.819, 6.036, 20.826], [0.09, 9.824, 18.937], [8.616, 3.449, 18.561], [8.379, 8.865, 11.838], [1.32, 7.52, 14.856], [4.491, 7.061, 12.273], [2.908, 5.404, 15.021], [5.186, 4.829, 16.889], [9.124, 3.764, 12.987], [5.445, 9.749, 14.378], [6.718, 10.296, 15.665], [3.374, 5.584, 16.969], [3.614, 2.213, 19.017], [6.905, 4.077, 12.059], [7.718, 8.458, 15.481]]}, "structure_after_r2SCAN": {"cell_angstrom": [10.5, 10.5, 28.0], "elements": "O O O O O O Si O Si Si Si O O O O O Si Si Si O O O O O O Si Si Si O O O Si O O O O Si O O O O Si O O O O Si Si O O Si Si O O Si O O O O O Si Si Si Si O O O Si O O O Si O O Hf O O Hf Hf Hf O O O Hf O O O O Hf O O O Hf O O Hf O O O O Hf O Hf O O Hf O O O O O O Hf Hf Hf O Hf Hf O O O Hf Hf O Hf O O O Hf O Hf O O O O O O O O Hf Hf O O Hf O O Ti O O O Ti O Ti O O Ti", "tags": "010001100100101110101101100111011110100001101111011100001100000110101010222211121121122122122121222111221222211122111111122211121211212121222211111111111111", "positions_angstrom": [[2.609, 7.785, 8.395], [7.996, 6.115, 12.387], [5.663, 5.964, 8.612], [4.306, 8.141, 6.447], [8.296, 1.01, 6.283], [7.112, 4.739, 14.544], [9.383, 2.446, 11.861], [8.242, 5.737, 7.607], [5.286, 4.387, 8.546], [1.779, 5.933, 11.032], [10.488, 8.053, 6.561], [6.395, 3.799, 7.536], [3.306, 6.471, 10.866], [2.153, 3.563, 5.827], [5.185, 3.889, 10.069], [9.913, 10.303, 10.645], [1.483, 5.683, 14.231], [8.825, 5.439, 6.12], [1.275, 8.154, 9.199], [3.838, 4.085, 7.884], [9.672, 3.127, 10.369], [1.238, 10.096, 13.606], [0.274, 1.742, 6.116], [5.914, 7.551, 11.361], [4.932, 0.894, 10.412], [6.728, 1.001, 6.614], [0.624, 3.317, 6.361], [4.287, 1.088, 11.862], [7.862, 6.938, 9.857], [0.283, 1.771, 12.335], [6.477, 1.127, 8.241], [5.858, 0.157, 9.355], [1.564, 5.701, 12.626], [7.169, 10.061, 10.088], [4.416, 2.647, 12.233], [6.797, 8.0, 7.631], [0.585, 3.343, 9.521], [1.538, 8.068, 6.043], [9.853, 0.628, 8.311], [2.889, 5.972, 6.371], [6.051, 10.086, 6.19], [1.593, 1.013, 12.878], [1.482, 9.744, 9.4], [4.785, 4.361, 5.467], [8.275, 1.203, 11.875], [1.417, 4.551, 10.256], [5.273, 3.887, 11.685], [0.397, 0.422, 9.521], [9.567, 6.902, 5.823], [1.212, 1.831, 9.656], [8.381, 10.217, 11.148], [7.752, 4.628, 13.065], [9.976, 4.324, 5.791], [4.895, 9.647, 8.511], [7.15, 6.618, 8.424], [6.222, 2.207, 5.63], [2.73, 0.646, 11.777], [0.959, 7.237, 10.505], [7.487, 4.775, 5.358], [0.604, 3.731, 7.915], [3.409, 4.463, 6.35], [5.507, 8.925, 7.193], [6.265, 3.812, 5.916], [7.546, 7.341, 11.407], [3.778, 9.812, 15.523], [0.049, 7.833, 8.212], [6.391, 8.094, 13.868], [2.859, 7.511, 6.811], [8.81, 6.742, 15.366], [9.984, 9.557, 6.212], [5.087, 0.185, 12.961], [9.77, 0.587, 6.704], [8.593, 2.943, 20.536], [1.6, 8.194, 20.543], [6.843, 9.608, 21.022], [3.343, 0.548, 22.55], [4.803, 5.201, 12.541], [3.156, 0.423, 17.358], [1.663, 2.937, 18.496], [5.095, 1.695, 22.124], [0.084, 6.953, 17.935], [6.783, 4.178, 18.726], [3.348, 8.239, 22.501], [10.284, 0.102, 16.924], [1.494, 9.341, 16.625], [1.596, 5.472, 20.734], [6.846, 5.798, 22.546], [2.905, 6.756, 17.427], [6.845, 4.357, 21.02], [1.596, 2.944, 20.539], [8.616, 4.015, 16.706], [5.098, 2.941, 20.537], [3.344, 9.607, 21.025], [7.067, 9.287, 18.821], [8.595, 8.192, 20.54], [1.352, 2.954, 15.264], [-0.154, 5.798, 22.548], [5.093, 0.22, 20.736], [6.845, 0.549, 22.546], [2.314, 2.076, 13.848], [9.917, 5.582, 16.607], [0.264, 4.716, 14.747], [8.594, 1.695, 22.121], [3.346, 2.99, 22.495], [3.317, 4.242, 18.776], [1.597, 6.943, 22.126], [1.595, 0.222, 20.735], [-0.156, 0.55, 22.548], [3.347, 5.796, 22.546], [6.761, 1.702, 18.795], [10.273, 3.782, 18.921], [3.734, 8.115, 13.512], [-0.155, 9.609, 21.024], [3.345, 4.357, 21.02], [8.729, 8.015, 18.467], [1.31, 4.444, 17.03], [5.041, 2.777, 18.414], [2.211, 8.828, 14.686], [8.208, 6.235, 17.812], [2.701, 2.415, 16.62], [5.079, 1.065, 17.145], [5.096, 6.944, 22.122], [1.595, 1.695, 22.124], [-0.156, 8.24, 22.499], [6.839, 5.186, 16.512], [3.158, 9.471, 18.771], [8.691, 1.218, 17.418], [8.595, 0.219, 20.733], [1.69, 8.124, 18.386], [5.093, 8.192, 20.537], [6.926, 0.164, 17.439], [6.268, 7.092, 16.3], [5.096, 5.469, 20.731], [1.059, 1.073, 18.066], [6.842, 8.241, 22.496], [8.67, 9.142, 16.714], [6.845, 2.992, 22.498], [0.151, 1.452, 15.536], [-0.158, 2.991, 22.495], [-0.155, 4.359, 21.021], [8.596, 6.944, 22.125], [8.596, 5.471, 20.734], [-0.131, 9.32, 18.836], [8.416, 2.965, 18.46], [8.282, 8.744, 11.883], [1.196, 7.132, 14.864], [4.466, 6.92, 12.179], [2.779, 5.001, 14.984], [4.989, 4.344, 16.831], [9.066, 3.638, 12.922], [5.228, 9.47, 14.286], [6.526, 9.876, 15.561], [3.181, 5.085, 16.921], [3.393, 1.696, 18.943], [6.825, 3.768, 12.036], [7.468, 8.008, 15.36]]}, "run_times": ["melt and quench of 2 cells with the learned potential PET-MAD, 64 runs (156 atoms): 2,020 to 5,730 s each on 4 vCPUs (AMD EPYC, Intel Xeon).", "r²SCAN relaxation, 128 runs (156 atoms): 102 to 724 s each on 16 vCPUs (AMD EPYC, Intel Xeon).", "HSE06 single point, 4 runs (156 atoms): 364 to 575 s each on 16 vCPUs (AMD EPYC)."]}